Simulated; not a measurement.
{"formula": "EuSnBr4", "space_group": "R-3m", "property": "band gap", "method": {"name": "HSE06, without phonons or spin–orbit coupling", "program": "our DFT code", "known_error": "In our tests on three rock-salt chalcogenides of divalent europium, HSE06's gap was 1 to 1.5 eV narrower than the measured one, and we have no test on its other compounds."}, "notes": ["With divalent europium this gap depends on the code: VASP's is usually about 0.3 eV narrower than our DFT code's.", "HSE06 with spin–orbit coupling isn't set up here for magnets.", "Spin–orbit coupling, which is left out, may change this gap.", "Coordinates of k are in the reciprocal axes of the conventional cell.", "The remaining notes are on the crystal's structure and ground state.", "r²SCAN can make the volume of a compound of divalent Eu 5% too small."], "caution": "The crystal's structure or ground state is in some doubt; see the notes after the results.", "structure": {"cell": {"a": 4.389, "c": 74.57}, "sites": [["Eu", "6c", 0, 0, 0.0835], ["Sn", "3a", 0, 0, 0], ["Sn", "3b", 0, 0, 0.5], ["Br", "6c", 0, 0, 0.1883], ["Br", "6c", 0, 0, 0.2715], ["Br", "6c", 0, 0, 0.355], ["Br", "6c", 0, 0, 0.4385]], "relaxed_in": "r²SCAN+rVV10", "starting_structure": "a calculated one, made by putting other elements into a structure from the Materials Project or the Crystallography Open Database and relaxing it with the learned potential PET-OMat"}, "values": {"band_gap_eV": 1.69, "gap_type": "direct", "valence_top_at": "Γ", "conduction_bottom_at": "Γ", "least_direct_gap_eV": 1.69, "band_gap_with_spin_orbit_eV": null}, "ground_state": {"method": "r²SCAN+rVV10", "program": "our DFT code", "energy_above_hull_meV_per_atom": 60, "band_gap_eV": 0.0, "band_gap_with_spin_orbit_eV": 0.0, "magnetic_order": "ferromagnetic", "kind_of_order_is_decided_in_this_method": false}, "notes_on_the_results": {"notes": ["Both edges belong to the majority spin.", "The valence bands are as high at the zone-boundary point k = (0, 0, 1.5), to within 0.01 eV.", "The structure was relaxed as a metal's, since r²SCAN+rVV10 leaves it no gap.", "The remaining notes are on the crystal's structure and ground state.", "Another structure of this formula, one from Alexandria in space group P2/m, lies 5 meV per atom below the crystal.", "The magnetic order is undecided, since the lowest states are too close to rank with confidence.", "r²SCAN puts europium's filled 4f states too high, which often closes a gap, and then makes its magnetic order unreliable. In that functional the crystal's electrons nearly fill whole bands, so the real one may well be a semiconductor.", "Spin–orbit coupling takes the ground state's density of states at the Fermi level from 0.17 to 0.83 per eV per atom. So large a change may come from a sharp peak, and is then unreliable.", "r²SCAN+rVV10 can choose the wrong magnetic order in a metal."]}, "run_times": {"this_property": ["Our DFT code, HSE06 single point with band energies (12 atoms, 49 k-points, bands at 4 k-points, spin-polarised): 2.8 min on 16 vCPUs (Intel Xeon)."]}}